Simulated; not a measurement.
{"formula": "V4SnC2Sb", "space_group": "P-6m2", "property": "plasma frequency and Fermi velocity", "method": {"name": "r²SCAN", "program": "The DFT code and BoltzTraP2 26.3.1", "known_error": "In our tests on 28 metals, its plasma frequencies missed the measured ones by 13% in the median and were mostly too high, most of all in the magnets Fe and FeSn, at 1.7 and 2.6 times the measured."}, "notes": ["BoltzTraP2 interpolated the bands from 192 irreducible k-points. The sums over the Fermi surface are at 300 K, without spin–orbit coupling. The plasma frequency is Drude's, unscreened. All electrons are taken to have one mean free path λ, which isn't calculated. Correlations that make electrons heavier are left out.", "These are the figures of the magnetic order that is given, and can change much with that order.", "The remaining notes are on the crystal's structure and ground state.", "r²SCAN puts grey tin, the reference for Sn, about 0.1 eV per atom too far below white tin, the metal (against the real difference in Mehl et al., arXiv:2010.07168). So a metal's formation energy can be about 0.1 eV too high for each Sn atom, as our fit to measured intermetallics also finds, with a wide scatter. That changes its energy above the hull only where elemental Sn is a competing phase.", "r²SCAN can give a metal moments that are too large, or that the real one lacks, and can choose the wrong order."], "structure": {"cell": {"a": 3.139, "c": 12.736}, "sites": [["V", "2g", 0, 0, 0.3288], ["V", "2h", "1/3", "2/3", 0.1757], ["Sn", "1a", 0, 0, 0], ["C", "2i", "2/3", "1/3", 0.2524], ["Sb", "1d", "1/3", "2/3", 0.5]], "relaxed_in": "r²SCAN", "starting_structure": "a calculated one from the Open Quantum Materials Database"}, "values": {"plasma_frequency_eV": 4.11, "rms_fermi_velocity_1e5_m_per_s": 3.81, "resistivity_times_mean_free_path_1e-16_ohm_m2": 11.9, "lowest_plasma_frequency_eV": 2.85, "highest_plasma_frequency_eV": 4.61, "resistivity_times_mean_free_path_along_best_axis_1e-16_ohm_m2": 9.04, "resistivity_times_mean_free_path_along_worst_axis_1e-16_ohm_m2": 32.7, "spin_polarisation_of_current_percent": -5}, "ground_state": {"method": "r²SCAN", "program": "dft", "energy_above_hull_meV_per_atom": 90, "magnetic_order": "ferrimagnetic", "kind_of_order_is_decided_in_this_method": false}, "notes_on_the_results": {"notes": ["The plasma frequency is 4.61 eV in the ab plane and 2.85 along c, with a root mean square of 4.11.", "The resistivity times λ is 9.04 × 10⁻¹⁶ Ω m² in the ab plane and 32.7 along c, with a harmonic mean of 11.9.", "The mean plasma frequency is 2.83 eV for the majority spin and 2.97 eV for the minority spin, which add in squares. In these sums the two spins have 0.25 and 0.36 states per eV and atom, with root-mean-square velocities of 4.11 and 3.59 × 10⁵ m/s. With one relaxation time, the current's spin polarisation is 5%, in favour of the minority spin."]}, "run_times": {"this_property": ["r²SCAN single point with band energies, 3 runs (8 atoms, 1,024 k-points, spin-polarised): from 18 s (bands at 81 k-points) to 32 s (bands at 320 k-points) on 16 vCPUs (AMD EPYC), summing to 71 s.", "BoltzTraP2, band interpolation and Boltzmann transport, 2 runs (8 atoms, 13 bands): 8 s (81 irreducible k-points) and 9 s (192 irreducible k-points) on 4 vCPUs (AMD EPYC).", "Together these used 20 vCPU-minutes."]}}